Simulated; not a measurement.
{"formula": "V3AuC", "space_group": "Pm-3m", "property": "orbital make-up of the electronic states", "method": {"name": "r²SCAN, with Löwdin's projections of the states", "program": "our DFT code", "known_error": "In our tests on 61 crystals, our DFT code and VASP agreed within 0.05 eV on a centre and 1 point on a share nine times in ten, but another choice of orbitals often changes a share by 10 to 60% of itself, and typically moves a centre by 0.1 eV, or by 0.3 for an early metal's d and 0.7 for a metal's p."}, "notes": ["Our DFT code projects the states on free atoms' orbitals, made orthogonal by Löwdin's method, and our own script averages over energy, so counts and shares are approximate.", "A shell's centre is the mean energy of the middle 80% of its filled states, over all its element's atoms, and its marks are the means around their 10% and 90% points. Its count includes its share of the bonds, so a formally empty shell has one too.", "Energies are from the Fermi level, and states are counted down to −12 eV, or −17 for V 3d and C 2p. A shell may have gaps between its marks, so its centre is a mean and needn't be a level. Weight in a distant band can pull a mark far out, and the centre too.", "Densities of states are of both spins, and are converged to about 5%, except beside narrow peaks and in dips. Those at the Fermi level are averaged over about 0.1 eV, so beside a steep edge they take in its tail.", "The rest of the states lies in shells that aren't named, such as most elements' outer s, or in no orbital, as between the atoms. Most metals' empty p shells aren't projected on, so their neighbours' counts and shares take in part of that weight.", "These states are calculated without spin–orbit coupling, which would split Au 5d.", "The remaining notes are on the crystal's structure and ground state.", "r²SCAN can give a metal moments that are too large, or that the real one lacks, and can choose the wrong order."], "caution": "The crystal's structure or ground state is in some doubt; see the notes after the results.", "structure": {"cell": {"a": 4.013}, "sites": [["V", "3c", 0, 0.5, 0.5], ["Au", "1a", 0, 0, 0], ["C", "1b", 0.5, 0.5, 0.5]], "relaxed_in": "r²SCAN", "starting_structure": "a calculated one from the Alexandria database"}, "values": {"filled_shells": {"V 3d": {"electrons_per_atom": 3.9, "centre_eV": -2.05, "lower_mark_eV": -5.6, "upper_mark_eV": -0.5}, "Au 5d": {"electrons_per_atom": 9.5, "centre_eV": -5.17, "lower_mark_eV": -5.8, "upper_mark_eV": -3.7}, "C 2p": {"electrons_per_atom": 3.4, "centre_eV": -4.29, "lower_mark_eV": -6.3, "upper_mark_eV": -2.5}}, "states_at_the_fermi_level_per_eV_per_atom": 0.31, "mean_states_per_eV_per_atom_in_ranges_from_the_fermi_level": {"−1.5 to 0 eV": 1.02, "−0.3 to 0 eV": 0.58, "0 to 0.3 eV": 0.3, "0 to 1.5 eV": 0.86}, "shares_at_the_fermi_level_percent": {"V 3d": 87, "Au 5d": 4, "C 2p": 1, "the rest": 8}, "states_at_the_fermi_level_per_eV_per_atom_of_its_element": {"V 3d": 0.46, "Au 5d": 0.063, "C 2p": 0.017}}, "ground_state": {"method": "r²SCAN", "program": "our DFT code", "energy_above_hull_meV_per_atom": 23, "magnetic_order": "antiferromagnetic"}, "notes_on_the_results": {"notes": ["Within 1.5 eV of the Fermi level the density of states, per eV and atom and averaged over about 0.1 eV, is highest (1.60) at −1.25 eV. It stays above half of that from −1.58 to −0.53 eV, which reaches beyond those 1.5 eV. Within 1.5 eV of the Fermi level it is lowest (0.27) at +0.10 eV.", "The remaining notes are on the crystal's structure and ground state.", "In its magnetic order, a distortion shifts atoms by up to 0.01 Å, which is averaged out in the structure that is given."]}, "run_times": {"this_property": ["Our DFT code, r²SCAN single point with density of states (10 atoms, 405 k-points, 2,048-point k-mesh for the density of states, spin-polarised): 63 s on 16 vCPUs (AMD EPYC)."]}}